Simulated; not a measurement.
{"fragment": "SiHN(CH3)2", "formula": "SiC2H7N", "face": "ScSi(010)", "about": "Part of a network of reactions for the thermal atomic layer deposition of ScSi on itself. The slab was cut from the crystal at rev-vdW-DF2's lattice (a = 3.975, b = 9.870, c = 3.658 Å), and is 7.6 Å thick, with its lowest 50% of atoms held and Sc and Si outermost. In rev-vdW-DF2 it had the lowest surface energy of 26 endings of 9 low-index faces that aren't polar, each in its smallest cell, at chemical potentials midway between those of the film's equilibria with its two neighbouring solids. In rev-vdW-DF2's tests of this slab with Cl, CO and an adatom, a finer k-mesh than the energies' moved an energy of adsorption by up to 0.01 eV (0.6%), a wider cell (where the site was the same) by 0.007 eV (0.3%), and more held layers by 0.02 eV (1.1%), where the percentages are of those energies' mean size. Its low work function can bring the program's warning of density in the vacuum, but 7.5 Å more vacuum moved the energies of HN(CH₃)₂, CH₃ and Br by at most 0.001 eV (0.1% of their binding).", "method": "Plane-wave PAW DFT. rev-vdW-DF2 made the structures and vibrations, from starts that learned potentials proposed, and r²SCAN+rVV10, optB88-vdW and RPBE are single points on those structures. optB88-vdW is close kin to rev-vdW-DF2, so their agreement shows little, and RPBE has no dispersion, so it binds large fragments too weakly. A star marks what is adsorbed. Each fragment is alone in its cell on a clean face, where a film that grows is crowded and rough. Energies are electronic, with no zero-point energy unless they say so. The slab is Sc32Si32, with its lowest 32 atoms held, in a cell of 1.16 nm² by 25 Å, with a dipole correction. Its k-mesh is 2×2 shifted for structures and 3×3 for energies, which are extrapolated from a Gaussian smearing of 0.2 eV. Each energy had a search for lower electronic states. rev-vdW-DF2's also tested for a magnet, and the other methods have spin only where it found one. Free molecules and solids were relaxed in rev-vdW-DF2 too, in cells and meshes of their own, and each method has one cutoff for them and the slab. Atoms count as bonded within 1.22 times the sum of their covalent radii plus 0.1 Å, and hollows of different stacking aren't told apart. Wavenumbers are with the slab held still, so by the reduced mass the stretch of a bond to one of its atoms is too low, by up to about half where that atom is much the lighter.", "search": "The learned potential PET-MAD relaxed 112 starts, which were made by docking it at random sites. It then tried 64 changes to the lowest. Another learned potential relaxed 144 more starts. DFT relaxed 4 of the proposed structures.", "known_errors": ["Against 9 binding energies of H, O and small molecules on Ru, Rh and Ir, derived from measurements, the mean absolute error was 0.33 eV (29% of the mean size) in rev-vdW-DF2, 0.49 (43%) in r²SCAN+rVV10, 0.33 (29%) in optB88-vdW and 0.29 (25%) in RPBE. In rev-vdW-DF2, all of them were too strong. RPBE's error is mostly that of NH₃ and two alkanes, which it binds too weakly or not at all. In rev-vdW-DF2, 7 differences between them of over 0.2 eV (0.61 on average) were 25% off, and 100% had the right sign. So rev-vdW-DF2 missed our pass mark (0.2 eV and 25%, with differences under 50% off and 85% right in sign). Trends between faces are barely tested. No measured case had a halogen, a precursor or a large ligand, or was on Mo or a compound.", "A random 75 early fragments were searched again, about three times as hard and from another seed. In rev-vdW-DF2 that found a state over 0.1 eV lower (3% of a mean formation energy) in 6 of them, by at most 0.8 eV. The larger ones among them had had about 50 to 65 starts on PET-MAD, where later ones have 112."], "formation_energy_eV": {"reaction": "2 CH4(g) + NH3(g) + SiH4(g) → SiHN(CH3)2* + 4 H2(g)", "rev-vdW-DF2": 0.3, "r²SCAN+rVV10": 0.54, "optB88-vdW": 0.25, "RPBE": 1.67, "range": "1.42 eV, 206% of their mean size (0.29 eV without RPBE)", "signs": "agree"}, "in_rev-vdW-DF2": {"bonded": "N to 1 Sc; Si to 3 Sc and 1 Si; H to 1 Sc", "bonds_to_the_slab_Å": {"N5–Sc(s)": [2.34], "Si10–Si(s)": [2.35], "Si10–Sc(s)": [2.91, 2.93, 3.13], "H11–Sc(s)": [2.03]}, "own_bonds_Å": {"C1–N5": 1.48, "N5–C6": 1.47, "N5–Si10": 1.92, "Si10–H11": 1.6}, "bader_charge_e": -0.82, "bader_charges_e": {"C1": 0.29, "N5": -1.35, "C6": 0.32, "Si10": 0.68}, "work_function_eV": {"clean": 2.93, "with_it": 3.02}, "d_band_centre_of_the_bonded_atoms_when_clean_eV": 1.38, "largest_move_of_a_slab_atom_Å": 0.25, "wavenumbers_cm-1": "67 88 119 158 172 216 222 261 323 356 401 489 575 882 1013 1069 1084 1127 1134 1191 1379 1394 1405 1426 1433 1446 1524 2872 2878 2939 2943 2960 3003", "poses_and_their_eV_above_it_on_the_structures_mesh": [["N to 1 Sc; Si to 3 Sc and 1 Si; H to 1 Sc", 0.0], ["Si to 2 Sc and 1 Si; H to 1 Sc", 0.31]], "structure_Å": "C1 0.00 0.00 3.18; H2 1.02 0.33 3.46; H3 -0.59 -0.14 4.11; H4 0.07 -0.97 2.67; N5 -0.62 1.01 2.29; C6 -0.61 2.30 3.00; H7 0.42 2.65 3.17; H8 -1.13 2.23 3.98; H9 -1.12 3.07 2.40; Si10 -2.38 0.57 1.66; H11 -2.00 -0.98 1.87; Sc(s) 0.36 0.88 0.17; Si(s) -2.21 0.84 -0.67; Sc(s) -4.85 0.86 0.11; Sc(s) -2.06 -1.82 0.03"}, "run_times": ["a search for a fragment's poses with the learned potential PET-MAD (75 atoms): 431 s on 16 vCPUs (AMD EPYC).", "relaxations with a learned potential, and not DFT (75 atoms): 13 s on one shared H100.", "rev-vdW-DF2 relaxation of a slab, 5 runs (64 to 75 atoms): 52 to 567 s each on 16 vCPUs (AMD EPYC, Intel Xeon).", "rev-vdW-DF2 single point on a slab, with a search for lower electronic states, 3 runs (64 to 75 atoms): 26 to 640 s each on 16 vCPUs (AMD EPYC, Intel Xeon).", "r²SCAN+rVV10 single point on a slab, with a search for lower electronic states, 2 runs (64 to 75 atoms): 99 to 108 s each on 16 vCPUs (AMD EPYC).", "optB88-vdW single point on a slab, with a search for lower electronic states, 2 runs (64 to 75 atoms): 34 to 65 s each on 16 vCPUs (AMD EPYC).", "RPBE single point on a slab, with a search for lower electronic states, 2 runs (64 to 75 atoms): 35 to 48 s each on 16 vCPUs (AMD EPYC, Intel Xeon).", "rev-vdW-DF2 force constants of an adsorbate by finite differences in the DFT code, 2 runs (75 atoms): 475 to 559 s each on 16 vCPUs (AMD EPYC, Intel Xeon)."]}